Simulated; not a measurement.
{"formula": "Ba2ZrS4", "space_group": "I4/mmm", "property": "surface energy and band edges", "of": {"face": "(1 1 0)", "termination": "half a plane of S, with Ba2ZrS2 at 1.75 Å beneath it as cut"}, "method": {"name": "r²SCAN+rVV10 on a slab, with HSE06 for the band edges that are marked so", "program": "dft", "known_error": "In our tests on ten faces, ionisation energies were on average 0.4 eV off in HSE06 and 0.8 in r²SCAN, and up to 1.1 and 1.7 too low (MgO), and seven faces' affinities 0.3 and 0.4 eV off on average, and up to 0.9 and 1.2; the surface energy is untested."}, "notes": ["The cut leaves half of one plane on each side, and a face that ends in a whole plane can have very different values.", "The cut breaks 14.5 Ba–S (3.34 to 3.52 Å) and 3.6 Zr–S (2.48 Å) bonds per nm², for the two new faces together.", "The slab is bare and stoichiometric. A learned potential (PET-OMat) chose its cut and starting positions, from which r²SCAN+rVV10 relaxed it, with its middle held. A reconstruction may have been missed."], "caution": "The crystal's structure or ground state is in some doubt; see the notes after the results.", "structure": {"cell": {"a": 4.959, "c": 15.761}, "sites": [["Ba", "4e", 0, 0, 0.3582], ["Zr", "2a", 0, 0, 0], ["S", "4c", 0, 0.5, 0], ["S", "4e", 0, 0, 0.1636]], "relaxed_in": "r²SCAN+rVV10", "starting_structure": "a calculated one from the Materials Project", "slab": {"atoms": 42, "thickness_A": 21.0, "surface_cell": {"a": 7.01, "b": 8.63, "gamma": 114.0}}}, "values": {"surface_energy_J_per_m2": 0.62, "ionisation_energy_eV": 5.82, "electron_affinity_eV": 4.93, "ionisation_energy_hse06_eV": 6.15, "electron_affinity_hse06_eV": 4.8, "gap_at_face_eV": 0.89, "tensile_surface_stress_averaged_over_directions_N_per_m": 0.4, "outer_atoms_move_out_from_slab_middle_A": {"S": -0.27}}, "ground_state": {"method": "r²SCAN+rVV10", "program": "dft", "energy_above_hull_meV_per_atom": 0, "magnetic_order": "none"}, "notes_on_the_results": {"notes": ["The remaining notes are on the crystal's structure and ground state.", "At its size, the gap in r²SCAN+rVV10 is typically 20 to 40% too narrow, by our tests, and can be under half the real one."]}, "run_times": {"this_property": ["The learned potential PET-OMat, first guess at the structure, which DFT may not use (7 atoms): 10 s on 4 vCPUs (AMD EPYC).", "The learned potential PET-OMat, screening and relaxations of candidate slabs, 3 runs (at most 128 atoms): from 38 s (1 face) to 3.7 min (14 faces) on 16 vCPUs (AMD EPYC), summing to 5.4 min.", "r²SCAN+rVV10 relaxation in a fixed cell, 6 runs (cell with vacuum): from 11 s (14 atoms, 25 k-points, 6 steps) to 68 s (70 atoms, 9 k-points, 7 steps) on 16 vCPUs (AMD EPYC), summing to 3.8 min.", "r²SCAN+rVV10 single point, 6 runs: from 11 s (7 atoms, 160 k-points) to 42 s (28 atoms, 9 k-points, cell with vacuum) on 4 vCPUs (AMD EPYC), summing to 2.0 min.", "r²SCAN+rVV10 single point, 5 runs: from 11 s (14 atoms, 96 k-points) to 51 s (70 atoms, 12 k-points, cell with vacuum) on 16 vCPUs (AMD EPYC), summing to 2.6 min.", "r²SCAN+rVV10 single point with band energies, 3 runs (cell with vacuum): from 16 s (21 atoms, 36 k-points, bands at 17 k-points) to 90 s (70 atoms, 12 k-points, bands at 17 k-points) on 16 vCPUs (AMD EPYC), summing to 2.7 min.", "r²SCAN+rVV10 single point with band energies, 2 runs (7 atoms, bands at 1 k-point): 7 s (72 k-points) and 8 s (147 k-points) on 4 vCPUs (AMD EPYC).", "HSE06 single point with band energies (7 atoms, 72 k-points, bands at 1 k-point): 16 s on 16 vCPUs (AMD EPYC).", "HSE06 single point, 2 runs (cell with vacuum): 2.4 min (14 atoms, 16 k-points) and 14 min (28 atoms, 9 k-points) on 16 vCPUs (AMD EPYC).", "Together these used 8.5 vCPU-hours.", "These runs were for 3 cuts of its faces together."]}}